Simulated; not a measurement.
{"formula": "LaCeH4", "space_group": "P4/mmm", "property": "magnetic ground state among collinear orders", "method": {"name": "r²SCAN", "program": "dft", "known_error": "On compounds of Ce, Yb and the actinides in our tests, it told rightly whether a magnet has a net moment or is an antiferromagnet in 29 of 41, and gave moments to 30 of 43 that have no magnetic order."}, "notes": ["The moments are spins alone, and a site's is that within a sphere whose radius is about 0.4 of its atom's shortest bond.", "r²SCAN leaves the 4f electron of trivalent Ce at the Fermi level, which can make an insulator a metal. A partly filled 4f shell has several states in r²SCAN, and a calculation can end in one that is up to 0.1 eV per atom above the lowest.", "r²SCAN can give a metal moments that are too large, or that the real one lacks, and can choose the wrong order.", "The moment on Ce is the spin alone, without the orbital moment, which opposes the spin and is usually larger."], "caution": "Some of these results are doubtful; see the notes after them.", "structure": {"cell": {"a": 3.971, "c": 5.586}, "sites": [["La", "1a", 0, 0, 0], ["Ce", "1d", 0.5, 0.5, 0.5], ["H", "4i", 0, 0.5, 0.2565]], "relaxed_in": "r²SCAN", "starting_structure": "a calculated one from the Open Quantum Materials Database"}, "values": {"magnetic_order": "antiferromagnetic", "kind_of_order_is_decided_in_this_method": true, "net_moment_μB_per_formula_unit": 0.0, "site_moments_μB": {"Ce": [0.94, -0.94]}, "list_of_orders_from_another_structure_or_filling": [{"order": "the ground state's order (spins opposed in half of the Ce–Ce pairs at 3.95 Å, all at 5.59 Å and none at 5.63 Å)", "energy_meV_per_magnetic_atom": -149}, {"order": "spins opposed in none of the Ce–Ce pairs at 3.95 Å, none at 5.59 Å and all at 5.63 Å", "energy_meV_per_magnetic_atom": -148}, {"order": "spins opposed in half of the Ce–Ce pairs at 3.95 Å, all at 5.59 Å and all at 5.63 Å", "energy_meV_per_magnetic_atom": -127}, {"order": "parallel spins", "energy_meV_per_magnetic_atom": 0}, {"order": "spins opposed in all of the Ce–Ce pairs at 3.95 Å, none at 5.59 Å and none at 5.63 Å", "energy_meV_per_magnetic_atom": 2.2}]}, "ground_state": {"method": "r²SCAN", "program": "dft", "energy_above_hull_meV_per_atom": 0}, "notes_on_the_results": {"notes": ["By their coarse meshes of k-points, the list's energies can be several meV off.", "Spins are opposed in half of the Ce–Ce pairs at 3.97 Å and in none at 5.59 Å. The spins form alternating (100) layers, 4.0 Å apart.", "This is the lowest state found from seven collinear starts. The list's distances and energies, per Ce, are from rougher runs with fewer k-points, on the structure to which parallel spins first relaxed. With the two compared states relaxed and with the full k-points, this state lies 19.6 meV per Ce below parallel spins. The list leaves out further states, from +30 up.", "Parallel spins gain 100 meV per Ce by a distortion that changes the crystal's symmetry, to which an opposed order led, and the comparison allows for that. Much of that gain may come from another filling of the f orbitals, and not from the atoms' moves.", "In its magnetic order, a distortion strains the crystal by up to 0.2%, which is averaged out in the structure that is given.", "The list is from before parallel spins gained 100 meV per Ce, so its differences hold much of that gain, and aren't couplings of the spins."]}}